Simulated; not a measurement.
{"formula": "YNiP", "space_group": "P-6m2", "property": "orbital make-up of the electronic states", "method": {"name": "r²SCAN, with Löwdin's projections of the states", "program": "our DFT code", "known_error": "In our tests on 61 crystals, our DFT code and VASP agreed within 0.05 eV on a centre and 1 point on a share nine times in ten, but another choice of orbitals often changes a share by 10 to 60% of itself, and typically moves a centre by 0.1 eV, or by 0.3 for an early metal's d and 0.7 for a metal's p."}, "notes": ["Our DFT code projects the states on free atoms' orbitals, made orthogonal by Löwdin's method, and our own script averages over energy, so counts and shares are approximate.", "A shell's centre is the mean energy of the middle 80% of its filled states, over all its element's atoms, and its marks are the means around their 10% and 90% points. Its count includes its share of the bonds, so a formally empty shell has one too.", "Energies are from the Fermi level, and states are counted down to −12 eV, or −17 for Y 4d and P 3p. A shell may have gaps between its marks, so its centre is a mean and needn't be a level. Weight in a distant band can pull a mark far out, and the centre too.", "Densities of states are of both spins, and are converged to about 5%, except beside narrow peaks and in dips. Those at the Fermi level are averaged over about 0.1 eV, so beside a steep edge they take in its tail.", "The rest of the states lies in shells that aren't named, such as most elements' outer s, or in no orbital, as between the atoms. Most metals' empty p shells aren't projected on, so their neighbours' counts and shares take in part of that weight.", "The d shell of Y is wide enough to take in part of the neighbours' states, so its weight in the filled states and at the Fermi level can be too high."], "structure": {"cell": {"a": 3.863, "c": 3.923}, "sites": [["Y", "1a", 0, 0, 0], ["Ni", "1d", "1/3", "2/3", 0.5], ["P", "1f", "2/3", "1/3", 0.5]], "relaxed_in": "r²SCAN", "starting_structure": "a calculated one from the Alexandria database"}, "values": {"filled_shells": {"Y 4d": {"electrons_per_atom": 2.1, "centre_eV": -2.85, "lower_mark_eV": null, "upper_mark_eV": -0.4}, "Ni 3d": {"electrons_per_atom": 8.9, "centre_eV": -2.04, "lower_mark_eV": -4.0, "upper_mark_eV": -0.9}, "P 3p": {"electrons_per_atom": 4.0, "centre_eV": -3.91, "lower_mark_eV": -5.7, "upper_mark_eV": -1.0}}, "states_at_the_fermi_level_per_eV_per_atom": 0.46, "mean_states_per_eV_per_atom_in_ranges_from_the_fermi_level": {"−1.5 to 0 eV": 0.89, "−0.3 to 0 eV": 0.51, "0 to 0.3 eV": 0.42, "0 to 1.5 eV": 0.4}, "shares_at_the_fermi_level_percent": {"Y 4d": 43, "Ni 3d": 30, "P 3p": 14, "the rest": 13}, "states_at_the_fermi_level_per_eV_per_atom_of_its_element": {"Y 4d": 0.59, "Ni 3d": 0.4, "P 3p": 0.19}}, "ground_state": {"method": "r²SCAN", "program": "our DFT code", "energy_above_hull_meV_per_atom": 0, "magnetic_order": "none"}, "notes_on_the_results": {"notes": ["Part of Y 4d lies far down, among the s bands, which pull its lower mark down to −8.5 eV, so that isn't given as a value.", "Within 1.5 eV of the Fermi level the density of states, per eV and atom and averaged over about 0.1 eV, is highest (1.78) at the lower end of that range. Within 1.5 eV of the Fermi level it is lowest (0.24) at the upper end of that range."]}, "run_times": {"this_property": ["Our DFT code, r²SCAN single point with density of states (3 atoms, 1,089 k-points, 6,800-point k-mesh for the density of states): 44 s on 4 vCPUs (Intel Xeon)."]}}